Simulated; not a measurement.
{"formula": "KIn(TeO3)2", "space_group": "Pnma", "property": "the gap in a hybrid made for molecules, with unscreened exchange at long range", "method": {"name": "a long-range corrected hybrid, starting from the crystal as relaxed in r²SCAN", "program": "dft", "settings": {"hybrid": "LC-wPBE"}, "run_in": "LC-ωPBE", "as_run": ["The DFT code calculated the crystal as relaxed in r²SCAN, with no atom moved, in LC-ωPBE, which has no exact exchange at short range and 100% at long range, on PBE."], "in_general": "CAM-B3LYP (Yanai et al., 2004) and LC-ωPBE (Vydrov and Scuseria, 2006) lack a crystal's screening. Spin–orbit coupling and zero-point motion are left out. Allowing for those, in our tests CAM-B3LYP's gaps were 1 to 3 eV too wide in semiconductors and main-group oxides, and LC-ωPBE's 4 to 5, reaching 5 and 7 with partly filled d shells. CAM-B3LYP was within about 1 eV in alkali halides and alkaline-earth fluorides. The DFT code gives the levels and the moments. Our own scripts find the band edges, taking levels between the k-mesh's points from a like hybrid of shorter range."}, "notes": ["The DFT code calculated the crystal as relaxed in r²SCAN, with no atom moved, in LC-ωPBE, which has no exact exchange at short range and 100% at long range, on PBE."], "structure": {"cell": {"a": 13.387, "b": 5.852, "c": 8.313}, "sites": [["K", "4c", 0.129, 0.25, 0.0024], ["In", "4c", 0.4064, 0.25, 0.7891], ["Te", "4c", 0.1978, 0.25, 0.5122], ["Te", "4c", 0.4255, 0.25, 0.2137], ["O", "4c", 0.3363, 0.25, 0.5531], ["O", "4c", 0.4878, 0.25, 0.012], ["O", "8d", 0.0051, 0.5078, 0.8064], ["O", "8d", 0.2023, 0.005, 0.3676]], "relaxed_in": "r²SCAN", "starting_structure": "a measured one from the Crystallography Open Database"}, "values": {"band_gap_by_LC-ωPBE_in_eV": 9.15}, "notes_on_the_results": {"notes": ["Band gap (LC-ωPBE): 9.15 eV, direct, at Γ. r²SCAN's own gap is 3.35 eV, and direct."]}, "run_times": {"this_calculation": ["LC-ωPBE single point (40 atoms, 18 k-points): 3.9 min on 32 vCPUs (AMD EPYC).", "The DFT code, double-range-separated hybrid single point with band energies (40 atoms, 18 k-points, bands at 6 k-points): 6.7 min on 32 vCPUs (Intel Xeon).", "Together these used 5.7 vCPU-hours."]}}